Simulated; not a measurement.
{"formula": "Fe5Ni2Ir", "space_group": "I4/mmm", "property": "magnetic moments under pressure", "method": {"name": "r²SCAN, from cells of slightly less and more volume with the shape and atoms relaxed, at 0 K", "program": "dft", "known_error": "In our tests of r²SCAN on three strongly magnetic metals, the net moment's fall with pressure was within 12% of the measured one in two of them, but three times too small in YFe₂, and in 29 crystals whose d ln m/d ln V was 1 or more, another meta-GGA found no magnetic order in half, and typically differed by a factor of two in the rest."}, "notes": ["The values leave out spin–orbit coupling.", "The remaining notes are on the crystal's structure and ground state.", "r²SCAN puts the magnetic metals Cr, Fe and Co too low in energy beside many of their compounds, so one that has been made can seem unstable, most of all where that element is among its competing phases.", "The magnetic orders were compared without spin–orbit coupling, which is strong on Ir, and can change which is lowest.", "r²SCAN can give a metal moments that are too large, or that the real one lacks, and can choose the wrong order."], "caution": "The crystal's structure or ground state is in some doubt; see the notes after the results.", "values": {"log_moment_slope_with_log_volume": 0.57, "hydrostatic_bulk_modulus_GPa": 191}, "structure": {"cell": {"a": 5.578, "c": 6.261}, "sites": [["Fe", "2a", 0, 0, 0], ["Fe", "8f", 0.25, 0.25, 0.25], ["Ni", "4c", 0, 0.5, 0], ["Ir", "2b", 0, 0, 0.5]], "relaxed_in": "r²SCAN", "starting_structure": "a calculated one from the Alexandria database"}, "ground_state": {"method": "r²SCAN", "program": "dft", "energy_above_hull_meV_per_atom": 64, "magnetic_order": "ferromagnetic"}, "notes_on_the_results": {"notes": ["With 2% less and more volume (steps of 0.02 in ln V), and the shape and atoms relaxed, in the same magnetic order, the pressure changes by +4.00 and −3.66 GPa, which is a bulk modulus of 191 GPa. Each 1% of volume changes a by 0.37% and c by 0.26%.", "The integral of the spin density's size, which is 2.38 μB per atom, changes by −1.15% when squeezed and by +1.11% when stretched, so d ln m/d ln V is 0.57. The net moment changes by −0.182 and +0.177 μB per formula unit.", "The remaining notes are on the crystal's structure and ground state.", "The crystal's relaxation moved far from the starting structure."]}, "run_times": {"this_property": ["r²SCAN relaxation in a fixed cell, 5 runs (8 atoms, 10×10×10 k-mesh, spin-polarised, 1 step): 7 to 10 s each on 16 vCPUs (AMD EPYC), summing to 42 s."]}}